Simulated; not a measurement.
{"formula": "Cu3Ni4ZrO12", "space_group": "Im-3", "property": "electric field gradients and quadrupole couplings", "method": {"name": "r²SCAN+U (U = 3 eV on Cu and 2.4 eV on Ni)", "program": "our DFT code", "known_error": "In our tests on 74 crystals, none a known magnet or with a U, 83 quadrupole couplings lay typically 10% from the measured ones, but small ones can be far off, and in four salts with nearly degenerate d orbitals Fe's Mössbauer splittings were mostly 1.6 to 3 times too large."}, "notes": ["The gradients are for atoms at rest. Vzz is the tensor's principal value of largest size. A coupling is the size of eQVzz/h, for the isotope's tabulated quadrupole moment Q (Stone, IAEA, INDC(NDS)-0833, 2021).", "The gradient at Ni is less sure than the known error says. In our repeats of gradients over 0.3 × 10²¹ V/m² that passed our other checks, our DFT code's and VASP's sizes differed by over a quarter at 17 of 48 sites of Ni and 12 of 44 of Ir, against 4% of all others.", "The gradients are those of the magnetic state, whose order, uneven filling of the orbitals or slight distortion can give a site a gradient or an asymmetry that the structure's symmetry forbids. Where it makes a site's atoms differ, the largest is given. An NQR line leaves out the hyperfine field of that order, which would split it.", "The remaining notes are on the crystal's structure and ground state.", "r²SCAN+U can choose the wrong magnetic order, or give one to a crystal that really has none."], "caution": "Some of these results are doubtful; see the notes after them.", "structure": {"cell": {"a": 7.162}, "sites": [["Cu", "6b", 0, 0.5, 0.5], ["Ni", "8c", 0.25, 0.25, 0.25], ["Zr", "2a", 0, 0, 0], ["O", "24g", 0, 0.1671, 0.2963]], "relaxed_in": "r²SCAN+U (U = 3 eV on Cu and 2.4 eV on Ni)", "starting_structure": "a calculated one from the Open Quantum Materials Database"}, "values": {"sites": {"Cu": {"Vzz_1e21_V_per_m2": -10.1, "asymmetry": 0.54, "Vzz_axis": "along ⟨100⟩", "isotope": "63Cu", "quadrupole_coupling_size_MHz": 53.6, "highest_NQR_line_MHz": 28.0}, "Ni": {"Vzz_1e21_V_per_m2": -1.09, "asymmetry": 0.0, "isotope": "61Ni", "quadrupole_coupling_size_MHz": 4.27, "highest_NQR_line_MHz": 2.13}, "Zr": {"Vzz_1e21_V_per_m2": 0.0}, "O": {"Vzz_1e21_V_per_m2": -9.8, "asymmetry": 0.15, "isotope": "17O", "quadrupole_coupling_size_MHz": 6.07, "highest_NQR_line_MHz": 1.81}}}, "ground_state": {"method": "r²SCAN+U", "program": "our DFT code", "energy_above_hull_meV_per_atom": 93, "magnetic_order": "ferromagnetic"}, "notes_on_the_results": {"notes": ["By Löwdin's projections, Cu's d orbitals hold 9.25 electrons, and dxy + dx²−y² − (dxz + dyz)/2 − dz² is −0.64, with z along the axis of Vzz. These counts move charge from anions to cations, so they compare only between sites with like neighbours, and to about 0.03 electron. A positive imbalance makes Vzz more positive, but uneven p orbitals, which aren't counted, often outweigh it.", "At Ni and O, a coarser mesh of k-points may change the gradient by up to a quarter, or by 0.04 × 10²¹ V/m² where it is small.", "The remaining notes are on the crystal's structure and ground state.", "The Ni ions lie on a symmetry axis and, by a rough count from the net moment, may have their d level partly filled, and no run started from a Jahn–Teller distortion that alternates from ion to ion. So r²SCAN+U could have missed a gap that needs such a distortion, or an order of the orbitals or charges.", "The electrons with a U may settle in several states, and this is the lowest that a search found in this cell.", "The crystal comes out as a metal with its U, which suits insulators: a U favours moments, and an order of charges or orbitals that would open a gap can be missed."]}, "run_times": {"this_property": ["Our DFT code, r²SCAN+U single point with electric field gradients, 2 runs (20 atoms, spin-polarised): 16 s (8×8×8 k-mesh) and 45 s (10×10×10 k-mesh) on 16 vCPUs (AMD EPYC).", "Our DFT code, r²SCAN+U single point (20 atoms, 8×8×8 k-mesh, spin-polarised): 31 s on 16 vCPUs (AMD EPYC).", "Together these used 25 vCPU-minutes."]}}